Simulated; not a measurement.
{"formula": "SrAg4In8", "space_group": "I4/mmm", "property": "plasma frequency and Fermi velocity", "method": {"name": "r²SCAN", "program": "The DFT code and BoltzTraP2 26.3.1", "known_error": "In our tests on 28 metals, its plasma frequencies missed the measured ones by 13% in the median and were mostly too high, most of all in the magnets Fe and FeSn, at 1.7 and 2.6 times the measured."}, "notes": ["BoltzTraP2 interpolated the bands from 1188 irreducible k-points. The sums over the Fermi surface are at 300 K, without spin–orbit coupling. The plasma frequency is Drude's, unscreened. All electrons are taken to have one mean free path λ, which isn't calculated. Correlations that make electrons heavier are left out."], "structure": {"cell": {"a": 10.077, "c": 5.898}, "sites": [["Sr", "2a", 0, 0, 0], ["Ag", "8f", 0.25, 0.25, 0.25], ["In", "8i", 0.3473, 0, 0], ["In", "8j", 0.2826, 0.5, 0]], "relaxed_in": "r²SCAN", "starting_structure": "a calculated one from the Alexandria database"}, "values": {"plasma_frequency_eV": 5.21, "rms_fermi_velocity_1e5_m_per_s": 8.8, "resistivity_times_mean_free_path_1e-16_ohm_m2": 17.1, "lowest_plasma_frequency_eV": 5.18, "highest_plasma_frequency_eV": 5.27, "resistivity_times_mean_free_path_along_best_axis_1e-16_ohm_m2": 16.6, "resistivity_times_mean_free_path_along_worst_axis_1e-16_ohm_m2": 17.4}, "ground_state": {"method": "r²SCAN", "program": "dft", "energy_above_hull_meV_per_atom": 28, "magnetic_order": "none"}, "notes_on_the_results": {"notes": ["The plasma frequency is 5.18 eV in the ab plane and 5.27 along c, with a root mean square of 5.21. On their own k-mesh, these sums have 0.31 states per eV and atom at the Fermi level.", "The resistivity times λ is 17.4 × 10⁻¹⁶ Ω m² in the ab plane and 16.6 along c, with a harmonic mean of 17.1."]}, "run_times": {"this_property": ["r²SCAN single point with band energies (13 atoms, 160 k-points, bands at 36 k-points): 27 s on 4 vCPUs (AMD EPYC).", "r²SCAN single point with band energies, 8 runs (13 atoms, 160 k-points): from 13 s (bands at 84 k-points) to 64 s (bands at 1,188 k-points) on 16 vCPUs (AMD EPYC), summing to 5.2 min.", "BoltzTraP2, band interpolation and Boltzmann transport, 5 runs (13 atoms): from 6 s (8 bands, 36 irreducible k-points) to 17 s (9 bands, 1,188 irreducible k-points) on 4 vCPUs (AMD EPYC), summing to 52 s.", "Together these used 88 vCPU-minutes."]}}